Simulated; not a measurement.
{"step": "AlCl* → Al* + Cl*", "covered_by": "O*, 10 in the cell, or 10.7 a nm²", "face": "NiAl(110)", "about": "Part of a network of reactions for the thermal atomic layer deposition of NiAl on itself. The slab was cut from the crystal at rev-vdW-DF2's lattice (a = 2.881 Å), and is 6.2 Å thick, with its lowest 50% of atoms held and Al and Ni outermost. In rev-vdW-DF2 it had the lowest surface energy of 8 endings of 5 low-index faces that aren't polar, each in its smallest cell, at chemical potentials midway between those of the film's equilibria with its two neighbouring solids. In rev-vdW-DF2's tests of this slab with Cl, CO and an adatom, a finer k-mesh than the energies' moved an energy of adsorption by up to 0.02 eV (1.2%), a wider cell (where the site was the same) by 0.01 eV (1.1%), and more held layers by 0.04 eV (2.9%), where the percentages are of those energies' mean size.", "method": "Plane-wave PAW DFT in our DFT code. rev-vdW-DF2 made the structures and vibrations, from starts that learned potentials proposed, and r²SCAN+rVV10, optB88-vdW and RPBE are single points on those structures. optB88-vdW is close kin to rev-vdW-DF2, so their agreement shows little. RPBE has no dispersion, so it binds large fragments too weakly, to the slab and to each other. A star marks what is adsorbed. Energies are electronic, with no zero-point energy unless they say so. PET-MAD ran with D3 dispersion. The slab is Al32Ni32, with its lowest 32 atoms held, in a cell of 0.94 nm² by 22.5 Å, with a dipole correction. Its k-mesh is 2×2 shifted for structures and 3×3 for energies, which are extrapolated from a Gaussian smearing of 0.2 eV. Each energy had a search for lower electronic states. rev-vdW-DF2's also tested for a magnet, and the other methods have spin only where it found one. In a bond or a structure the slab's atoms are marked (s) and the layer's (l), and z is from the slab's highest atom under the layer alone. Atoms count as bonded within 1.22 times the sum of their covalent radii plus 0.1 Å, and hollows of different stacking aren't told apart. Wavenumbers are with the slab held still, so by the reduced mass the stretch of a bond to one of its atoms is too low, by up to about half where that atom is much the lighter. The layer is held still too, so the stretch of a heavy atom's bond to one of its light atoms can be several times too low. The layer's copies are spectators, and whatever the equation names is added to them. Every structure has that same count, which stay whole on the slab but are arranged anew, and its energy is taken against the layer alone, as its own search arranged it, which needn't be the lowest way. What is added can squeeze the spectators into the rest of a small cell, which can cost more than on a wide face at this coverage. Only a metal atom that is added, bare or in a complex, may bond to spectators, and not if one of its ligands is their like. Any other bond to one counts as another species, and so as another step. Whether such a layer would form, or last at a process's temperature, isn't tested here. Each reactant and product is at its lowest found, in a cell of its own with the whole layer.", "the_layer_alone_in_rev-vdW-DF2": {"copies_by_their_bonds": {"O to 2 Al and 1 Ni": 8, "O to 2 Al": 2}, "it_rebuilds_the_face": "It moves atoms of the slab by up to about 1.0 Å."}, "search": "The learned potential PET-MAD began 18 scans and 40 guesses with the bonds half made, tried tops in 80 further arrangements of the spectators, and refined the lowest. DFT tried 2 of its lowest paths, and a lower one may exist. Moves between sites, of the spectators too, are taken to be faster than the step.", "known_errors": ["Against 15 barriers of small molecules on Ru, Rh, Ir and NiAl, derived from measurements (three are those of functionals that match molecular beams, one of them RPBE), the mean absolute error was 0.41 eV (46% of the mean size) in rev-vdW-DF2, 0.50 (55%) in r²SCAN+rVV10, 0.35 (39%) in optB88-vdW and 0.16 (18%) in RPBE. On average rev-vdW-DF2 put the 7 from the gas 0.56 eV (77%) too low, the 5 splittings on the surface 0.29 eV (31%) too low and the 3 recombinations 0.28 eV (22%) too high. In rev-vdW-DF2, 29 differences between them of over 0.2 eV (0.87 on average) were 58% off, and 86% had the right sign. So rev-vdW-DF2 missed our pass mark (0.2 eV and 25%, with differences under 50% off and 85% right in sign). RPBE met it. Trends between faces are barely tested. No measured case had a halogen, a precursor or a large ligand, or was on Mo or a silicide.", "In all 26 whole reactions that were checked against tabulated enthalpies (of metal halides, carbonyls and RuO₄), all four methods put the way from the gaseous precursor to the film too far uphill, by a mean 1.6 to 1.9 eV a molecule (47% to 57% of the mean size). Their spread doesn't show this error, and how it's shared among the steps is unknown.", "That check is of clean faces. Among spectators only two values were checked, water's binding among O on Ru and CO's barrier to burning among O on Rh (with 0.44 of a layer, against the measured 0.5), and the mean absolute error was 0.18 eV (20% of the mean size) in rev-vdW-DF2, 0.33 (37%) in r²SCAN+rVV10, 0.18 (21%) in optB88-vdW and 0.27 (30%) in RPBE. These are too few for a pass.", "A lower arrangement may exist. A fragment that is no step's reactant has seldom had such a start.", "Of 161 random states and tops on covered faces, a search twice as long from another seed found one lower by over 0.1 eV for 29 (18%), by 1.12 eV at most, and only a higher one for 25. It found one for 1 of the 2 that had none.", "In 14 random cases with no spin in the narrower cells, VASP's r²SCAN+rVV10 gave the saddles' heights over their two ends within 0.008 eV of this program's on average (1.0% of their mean size), and 0.04 eV at worst."], "outcome": "On the lowest proposed path DFT couldn't converge this step's saddle, so the barrier is only an estimate, which may be too high or too low. The top is no stationary point: DFT relaxed it with its reacting coordinates held where PET-MAD's path was highest, and with springs on any other bond within the adsorbate that was about to part. ", "top_above_the_reactants_eV": {"clean": {"rev-vdW-DF2": 1.11, "r²SCAN+rVV10": 1.29, "optB88-vdW": 1.12, "RPBE": 1.47}}, "top_above_the_free_molecule_eV": {"clean": {"rev-vdW-DF2": -1.22, "r²SCAN+rVV10": -1.58, "optB88-vdW": -1.14, "RPBE": -0.54}}, "top_above_the_products_eV": {"clean": {"rev-vdW-DF2": 0.04, "r²SCAN+rVV10": 0.09, "optB88-vdW": 0.03, "RPBE": 0.04}}, "reaction_energy_eV": {"covered": {"rev-vdW-DF2": 1.35, "r²SCAN+rVV10": 1.26, "optB88-vdW": 1.52, "RPBE": 1.72, "range": "0.46 eV, 31% of their mean size (0.26 eV without RPBE)", "signs": "agree"}, "clean": {"rev-vdW-DF2": 1.08, "r²SCAN+rVV10": 1.2, "optB88-vdW": 1.1, "RPBE": 1.43}}, "in_rev-vdW-DF2": {"apart": {"AlCl*": "Al to 2 Al and 2 Ni; Al to a spectator's O (×4)", "Al*": "Al to 2 Al and 2 Ni; Al to a spectator's O (×4)", "Cl*": "Cl to 2 Al and 2 Ni"}, "at_the_top": {"bonds_to_the_slab_Å": {"Al1–Al(s)": [2.69, 2.89], "Al1–Ni(s)": [2.77, 2.8], "Cl2–Al(s)": [2.26]}, "own_bonds_Å": {"Al1–Cl2": 2.77}, "bader_charge_e": 1.64, "bader_charges_e": {"Al1": 2.44, "Cl2": -0.8}, "work_function_eV": {"the_layer_alone": 5.43, "with_it": 4.93}, "wavenumbers_cm-1": "79 126 228 283 354 610", "to_the_nearest_spectators_Å": ["Al1–O(l) 1.71", "Al1–O(l) 1.79", "Al1–O(l) 1.82"]}}, "notes": ["On the clean face, the Al–Cl distance is already 3.14 Å in the minimum before the saddle, which is past what counts as a bond.", "Where a top lies below the reactants or the products, the barrier is only the rise to the higher of those."], "doubts": ["The barrier to getting through the layer from the gas has no estimate here, and may be what limits this step."], "notes_on_the_results": {"doubts": ["Cl*, with the layer, moves an atom of the slab by about 1.22 Å, so it doesn't simply lie on the face as that was cut.", "The top, with the layer, moves an atom of the slab by about 1.78 Å, so it doesn't simply lie on the face as that was cut."]}, "run_times": ["a search for a fragment's layers with the learned potential PET-MAD (80 atoms): 1,300 s on 16 vCPUs (AMD EPYC).", "anneals by molecular dynamics, and relaxations with a learned potential, and not DFT (74 atoms): 142 s on one shared H100.", "relaxations with a learned potential, and not DFT (74 atoms): 2 s on one shared H100.", "rev-vdW-DF2 relaxation of a slab in our DFT code, 5 runs (74 atoms): 39 to 67 s each on 16 vCPUs (AMD EPYC).", "rev-vdW-DF2 single point on a slab in our DFT code, with a search for lower electronic states, 3 runs (74 to 76 atoms): 23 to 206 s each on 16 vCPUs (AMD EPYC, Intel Xeon).", "a search for a fragment's poses with the learned potential PET-MAD (66 atoms): 105 s on 16 vCPUs (AMD EPYC).", "a search for a step's saddles with the learned potential PET-MAD, 2 runs (66 to 76 atoms): 679 to 1,305 s each on 16 vCPUs (AMD EPYC).", "a search for a fragment's poses among spectators with the learned potential PET-MAD (76 atoms): 229 s on 16 vCPUs (AMD EPYC).", "rev-vdW-DF2 search for a saddle and its ends in our DFT code, with the learned potential PET-MAD choosing the steps (76 atoms): 550 s on 16 vCPUs (AMD EPYC).", "r²SCAN+rVV10 single point on a slab in our DFT code, with a search for lower electronic states, 2 runs (74 to 76 atoms): 91 to 94 s each on 16 vCPUs (AMD EPYC).", "optB88-vdW single point on a slab in our DFT code, with a search for lower electronic states, 2 runs (74 to 76 atoms): 22 to 36 s each on 16 vCPUs (AMD EPYC).", "RPBE single point on a slab in our DFT code, with a search for lower electronic states, 2 runs (74 to 76 atoms): 21 to 120 s each on 16 vCPUs (AMD EPYC, Intel Xeon).", "rev-vdW-DF2 force constants of an adsorbate by finite differences in our DFT code (76 atoms): 319 s on 16 vCPUs (Intel Xeon)."]}